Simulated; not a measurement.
{"formula": "MgCuZn", "space_group": "P-4m2", "property": "optical response and colour of a metal", "method": {"name": "r²SCAN", "program": "dft", "known_error": "In our tests on 21 metals, its reflectance near 633 nm missed the measured one by 4 percentage points in the median, but by 19 to 28 in copper, TiN and AuAl₂, and in an earlier test by 38 in VN."}, "notes": ["The spectrum is that of independent particles, without local fields or spin–orbit coupling. The free electrons' damping isn't calculated, but taken as 0.1 eV. The transitions between bands are smeared by 0.1 eV, and their lifetimes, which would smooth peaks and dips, are left out.", "A reflectance is a flat surface's at normal incidence, and the colour is that of its mirror reflection in daylight. They and ε are means over polarisations. The film is free-standing and has that mean ε, and the sunlight is AM1.5G. The sphere is far smaller than the wavelength, and a value for a range is a mean over photon energy.", "r²SCAN puts the filled d bands of Cu too high, so any transitions from them begin too low, in a true metal by some tenths of an eV.", "The lowest plasmon is taken as the first energy at which ε₁ rises through zero with an ε₂ under 2, or under 5 if that zero is sharp. The strongest peak of energy loss can lie far higher. Over 8 eV ε₁ often grazes zero, so the plasmon can be many eV wide, and another zero could have counted. Its energy hasn't been tested against measurement."], "caution": "The crystal's structure or ground state is in some doubt; see the notes after the results.", "structure": {"cell": {"a": 5.029, "c": 7.069}, "sites": [["Mg", "1a", 0, 0, 0], ["Mg", "1c", 0.5, 0.5, 0.5], ["Mg", "2g", 0, 0.5, 0.2675], ["Cu", "4j", 0.247, 0, 0.3764], ["Zn", "4k", 0.2489, 0.5, 0.8689]], "relaxed_in": "r²SCAN", "starting_structure": "a calculated one from the Open Quantum Materials Database"}, "values": {"unscreened_plasma_energy_of_free_electrons_eV": 5.57, "least_unscreened_plasma_energy_over_polarisations_eV": 5.38, "polarisation_of_plasmon_and_onset": "none, as they are those of the mean ε", "lowest_plasmon_eV": 11.97, "interband_onset_eV": null, "reflectance_percent": {"450 nm": 66, "550 nm": 69, "633 nm": 76, "650 nm": 77}, "permittivity_at_633_nm": {"ε1": -19, "ε2": 17}, "interband_ε2": {"0.5 eV": 104, "0.75 eV": 82, "1 eV": 67, "1.25 eV": 50, "1.5 eV": 29, "2 eV": 16, "3 eV": 12, "5 eV": 3.4}, "plasmonic_quality_−ε1/ε2_at_633_nm": 1.1, "colour_CIELAB": {"L*": 87, "a*": 4, "b*": 3, "C*": 5}, "sunlight_absorbed_by_an_opaque_piece_percent": 24, "daylight_through_a_10_nm_film_percent": 24, "width_of_hyperbolic_range_eV": 0.0, "absorption_of_a_small_sphere_in_water_um2_per_um3": {"400 to 700 nm": 14, "700 to 1350 nm": 2.3}, "mean_interband_ε2_from_800_to_2500_nm": 64}, "ground_state": {"method": "r²SCAN", "program": "dft", "energy_above_hull_meV_per_atom": 25, "magnetic_order": "none"}, "notes_on_the_results": {"notes": ["The free electrons' plasma energy is 5.57 eV (5.4 across c and 5.9 along c). With the transitions between bands, the lowest plasmon lies at 11.97 eV, where the mean ε₁ rises through zero and ε₂, with the free electrons' part, is 0.78.", "The mean ε₂ of the transitions between bands is already over 1 at 0.3 eV, the lowest energy that is looked at, so no onset is given. A clear window, in which it stays under 1 just above the plasmon, is looked for only where the plasmon lies under 5 eV.", "The absorption of a small sphere of it in water has no strong, clear peak between 0.5 and 5 eV, but rises to 137 μm² per μm³ by 5 eV. The sphere's plasmon needs ε₁ near −3.5 and a small ε₂.", "The remaining notes are on the crystal's structure and ground state.", "The crystal lies 25 meV per atom above another structure of this formula, one from the Materials Project in space group Imma."]}, "run_times": {"this_property": ["r²SCAN single point with independent-particle optics (12 atoms, 360 k-points, 180-point k-mesh for the optics, 139 bands, k·p interpolation between the k-points): 2.2 min on 4 vCPUs (Intel Xeon)."]}}